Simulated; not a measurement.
{"formula": "Tb7CoI12", "space_group": "R-3", "property": "phonon spectrum", "method": {"name": "harmonic phonons by finite displacements in r²SCAN+rVV10", "program": "Our DFT code for the forces and phonopy 4.13 for the interpolation, with our own scripts for the force constants and sums", "known_error": "In our tests of r²SCAN on insulators without moments, the highest optical frequency at Γ, without any longitudinal shift, was typically 1.3% from the measured one (91 crystals) and the entropy at 298 K 1.2% (62), with nine in ten within about 6 and 4%, but one soft polar mode was 30% too low."}, "notes": ["The force constants are from frozen waves at 4 distinct wavevectors, on a superlattice that is at least 19 Å across.", "The band gap in r²SCAN+rVV10 is too small for Born charges, so the LO–TO splitting is left out near Γ, and the top of each band of modes may be too low. So may the highest frequency, and any gap between the bands may be too wide or not be real.", "The sums over the modes are given whether or not the crystal survives to each temperature, and leave out anharmonicity and thermal expansion.", "The sums also lack the part of the 4f electrons that are held in the core.", "An instability between the calculated wavevectors could be missed, as could a weak one to a uniform strain.", "The Debye temperature is that of a Debye spectrum with the same mean frequency, and can lie far from the usual one, which rests on the sound waves.", "The dispersion's lines are in the reciprocal axes of the conventional cell, and run from Γ up to the wave that doubles the primitive cell. A point with * is interpolated, which is least sure for the lowest branches, and can make a real mode imaginary. Without the LO–TO splitting, its longitudinal modes may be too low at ζ = 0, and any interpolated point is less sure.", "Wavevectors q are in the reciprocal axes of the conventional cell. After ≡ comes the shortest equivalent one.", "Our tests of these vibrations against measurement had no crystal with a partly filled 4f shell in the core.", "The values leave out spin–orbit coupling.", "The remaining notes are on the crystal's structure and ground state.", "Tb is calculated as trivalent, with its 4f electrons held in the core, so their moment and levels are left out. Its PAW file is pslibrary's, regenerated with an added f projector that was set by agreement with VASP.", "The ground state's values with spin–orbit coupling are our DFT code's without it, plus the changes that VASP finds in r²SCAN, since our DFT code can't add it with our PAW files that hold 4f electrons in the core."], "caution": "Some of these results are doubtful; see the notes after them.", "structure": {"cell": {"a": 15.34, "c": 10.715}, "sites": [["Tb", "3a", 0, 0, 0], ["Tb", "18f", 0.043, 0.1563, 0.3629], ["Co", "3b", 0, 0, 0.5], ["I", "18f", 0.0162, 0.5874, 0.1601], ["I", "18f", 0.0508, 0.1819, 0.8389]], "relaxed_in": "r²SCAN+rVV10", "starting_structure": "a calculated one from the Materials Project"}, "values": {"has_imaginary_modes": false, "highest_frequency_cm-1": 260, "optical_frequencies_at_gamma_cm-1": [37, 40, 40, 44, 44, 44, 44, 46, 47, 48, 52, 52, 58, 61, 61, 67, 70, 70, 75, 79, 79, 84, 85, 85, 86, 87, 87, 93, 93, 100, 100, 100, 102, 105, 106, 106, 109, 109, 110, 110, 113, 117, 117, 120, 128, 133, 133, 134, 136, 136, 137, 141, 141, 149, 251, 251, 255], "frequencies_at_zone_boundary_cm-1": {"q = (1/2, 0, 1/2)": [24, 26, 28, 29, 38, 38, 40, 40, 42, 43, 45, 48, 50, 55, 56, 58, 65, 66, 67, 69, 71, 74, 78, 79, 81, 82, 83, 84, 85, 89, 92, 95, 98, 99, 101, 101, 101, 106, 106, 107, 109, 109, 112, 113, 120, 121, 124, 126, 129, 130, 130, 134, 135, 143, 145, 148, 149, 251, 253, 258], "q = (0, 1/2, 1) ≡ (1/2, 1/2, 0)": [24, 28, 31, 36, 38, 39, 40, 40, 43, 46, 47, 49, 50, 53, 56, 61, 65, 68, 68, 69, 70, 74, 74, 76, 79, 82, 84, 86, 89, 90, 90, 93, 97, 98, 98, 100, 103, 104, 107, 107, 108, 108, 109, 112, 116, 117, 121, 128, 132, 134, 136, 138, 140, 140, 143, 145, 147, 252, 256, 260], "q = (0, 0, 3/2) ≡ (0, 1, 1/2)": [28, 28, 30, 39, 39, 40, 41, 44, 44, 46, 46, 47, 49, 56, 56, 60, 68, 68, 70, 70, 70, 76, 76, 77, 77, 78, 78, 87, 87, 90, 92, 92, 96, 98, 98, 101, 101, 103, 106, 107, 107, 108, 108, 112, 121, 121, 123, 125, 127, 127, 130, 134, 134, 149, 151, 153, 153, 254, 257, 257]}, "dispersion_cm-1": {"(ζ, 0, 0)": {"ζ = 0": [0, 0, 0, 36, 40, 40, 44, 44, 44, 44, 46, 47, 48, 52, 52, 58, 61, 61, 67, 69, 69, 75, 79, 79, 84, 85, 85, 86, 87, 87, 93, 93, 100, 100, 100, 101, 105, 106, 106, 109, 109, 110, 110, 113, 117, 117, 120, 128, 133, 133, 134, 136, 136, 137, 141, 141, 149, 251, 251, 255], "ζ = 3/4*": [25, 28, 33, 36, 36, 37, 40, 43, 43, 44, 45, 49, 51, 53, 55, 61, 65, 66, 69, 70, 71, 73, 77, 77, 79, 81, 81, 87, 88, 90, 92, 93, 97, 99, 99, 100, 103, 104, 105, 105, 108, 109, 110, 111, 117, 117, 120, 129, 132, 134, 137, 138, 138, 142, 144, 145, 147, 254, 255, 258], "ζ = 3/2": [24, 28, 31, 36, 38, 39, 40, 40, 43, 46, 47, 49, 50, 53, 56, 61, 65, 68, 68, 69, 70, 74, 74, 76, 79, 82, 84, 86, 89, 90, 90, 93, 97, 98, 98, 100, 103, 104, 107, 107, 108, 108, 109, 112, 116, 117, 121, 128, 132, 134, 136, 138, 140, 140, 143, 145, 147, 252, 256, 260]}, "(ζ, ζ, 0)": {"ζ = 0": [0, 0, 0, 36, 40, 40, 44, 44, 44, 44, 46, 47, 48, 52, 52, 58, 61, 61, 67, 69, 69, 75, 79, 79, 84, 85, 85, 86, 87, 87, 93, 93, 100, 100, 100, 101, 105, 106, 106, 109, 109, 110, 110, 113, 117, 117, 120, 128, 133, 133, 134, 136, 136, 137, 141, 141, 149, 251, 251, 255], "ζ = 1/3*": [19, 22, 34, 35, 37, 38, 40, 41, 42, 44, 47, 48, 50, 52, 55, 60, 64, 66, 68, 69, 72, 73, 75, 78, 79, 82, 85, 86, 88, 89, 91, 93, 98, 99, 99, 101, 103, 105, 106, 107, 107, 109, 110, 112, 116, 117, 121, 128, 132, 134, 136, 138, 139, 140, 142, 144, 147, 252, 256, 258], "ζ = 1/2": [24, 28, 31, 36, 38, 39, 40, 40, 43, 46, 47, 49, 50, 53, 56, 61, 65, 68, 68, 69, 70, 74, 74, 76, 79, 82, 84, 86, 89, 90, 90, 93, 97, 98, 98, 100, 103, 104, 107, 107, 108, 108, 109, 112, 116, 117, 121, 128, 132, 134, 136, 138, 140, 140, 143, 145, 147, 252, 256, 260]}, "(0, 0, ζ)": {"ζ = 0": [0, 0, 0, 36, 40, 40, 44, 44, 44, 44, 46, 47, 48, 52, 52, 58, 61, 61, 67, 69, 69, 75, 79, 79, 84, 85, 85, 86, 87, 87, 93, 93, 100, 100, 100, 101, 105, 106, 106, 109, 109, 110, 110, 113, 117, 117, 120, 128, 133, 133, 134, 136, 136, 137, 141, 141, 149, 251, 251, 255], "ζ = 3/4*": [30, 31, 31, 34, 35, 35, 38, 42, 42, 44, 44, 48, 54, 54, 54, 60, 64, 64, 68, 69, 69, 75, 79, 79, 81, 81, 81, 86, 86, 89, 94, 94, 96, 101, 101, 102, 103, 103, 105, 105, 105, 112, 112, 112, 118, 118, 121, 130, 133, 133, 136, 136, 137, 142, 145, 145, 145, 255, 255, 256], "ζ = 3/2": [28, 28, 30, 39, 39, 40, 41, 44, 44, 46, 46, 47, 49, 56, 56, 60, 68, 68, 70, 70, 70, 76, 76, 77, 77, 78, 78, 87, 87, 90, 92, 92, 96, 98, 98, 101, 101, 103, 106, 107, 107, 108, 108, 112, 121, 121, 123, 125, 127, 127, 130, 134, 134, 149, 151, 153, 153, 254, 257, 257]}}, "density_of_states": {"bin_width_cm-1": 20, "percent_of_modes": [1, 10, 15, 15, 16, 19, 13, 7, 0, 0, 0, 0, 5]}, "mean_frequency_cm-1": 95, "mean_frequency_by_element_cm-1": {"Tb": 102, "Co": 239, "I": 78}, "debye_temperature_of_the_mean_frequency_K": 182, "widest_gap_cm-1": 98, "branch_groups": [{"branches": 57, "range_cm-1": [0, 153], "kinetic_energy_percent": {"I": 63, "Tb": 36}}, {"branches": 3, "range_cm-1": [251, 260], "kinetic_energy_percent": {"Co": 91}}], "zero_point_energy_meV_per_atom": 17.6, "vibrational_free_energy_meV_per_atom": {"50 K": 16, "100 K": 7, "200 K": -26, "298 K": -70, "600 K": -251, "1000 K": -551}, "vibrational_entropy_J_per_K_mol_atoms": {"50 K": 10.3, "100 K": 22.8, "200 K": 38.5, "298 K": 48.2, "600 K": 65.4, "1000 K": 78.1}, "isochoric_heat_capacity_J_per_K_mol_atoms": {"50 K": 14.6, "100 K": 21.0, "200 K": 23.8, "298 K": 24.4, "600 K": 24.8, "1000 K": 24.9}, "isochoric_specific_heat_at_298_K_J_per_g_K": 0.181, "mean_on_site_force_constant_N_per_m": {"Tb": 113, "Co": 208, "I": 53}, "rms_displacement_along_one_axis_at_298_K_Å": {"Tb": 0.109, "Co": 0.092, "I": 0.136}, "rms_displacement_along_one_axis_at_0_K_Å": {"Tb": 0.037, "Co": 0.039, "I": 0.046}, "rms_displacement_by_axis_at_298_K_Å": {"Tb": {"c": 0.109, "perpendicular to c": 0.109}, "Co": {"c": 0.094, "perpendicular to c": 0.091}, "I": {"c": 0.14, "perpendicular to c": 0.134}}}, "ground_state": {"method": "r²SCAN+rVV10", "program": "our DFT code", "energy_above_hull_meV_per_atom": 0, "magnetic_order_without_4f_moments": "none"}, "notes_on_the_results": {"notes": ["With so small a gap the electrons are smeared by 0.15 eV, as a metal's are, which can put some of them across it.", "The zone's boundary is listed only where a wave doubles the cell. The softest mode there has 50% of its kinetic energy on Tb and 47% on I, and moves the atoms mostly perpendicular to c.", "The remaining notes are on the crystal's structure and ground state.", "The ground state's band edges weren't searched for again with spin–orbit coupling, so its gap with that may be too wide.", "In r²SCAN+rVV10, a gap as narrow as this crystal's is often half the real one, or less."]}, "run_times": {"this_property": ["Our DFT code, r²SCAN+rVV10 single point, 97 runs: from 26 s (20 atoms, 4×4×4 k-mesh) to 6.0 min (40 atoms, 32 k-points) on 16 vCPUs, summing to 4.3 h.", "phonopy, phonon spectrum and thermal properties from given force constants (20 atoms): 2 s on 4 vCPUs (Intel Xeon).", "phonopy, phonon density of states from given force constants (20 atoms): 1 s on 4 vCPUs (Intel Xeon).", "phonopy, phonon dispersion from given force constants (20 atoms): 1 s on 4 vCPUs (Intel Xeon).", "Together these used 69 vCPU-hours."]}}